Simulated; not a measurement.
{"material": "amorphous Y₀.₇Zr₀.₃O₁.₆₅ on Si", "family": "amorphous insulators on silicon, germanium and other cubic channels", "design": {"channel": "Si", "host": "Y", "guest": "Zr", "share": 0.3, "nitrogen": 0}, "what": "one periodic stack of amorphous Y₀.₇Zr₀.₃O₁.₆₅ and Si(001), with two interfaces", "formula": "Y28Zr12O82Si88", "method": "A stack is periodic, with two abrupt interfaces on Si(001), and has no native oxide, interlayer, hydrogen or fixed charge. The insulator has just enough extra anions to take the electrons of the faces' cut bonds. The insulator was melted and quenched between the faces by the learned potential PET-MAD, with every mass set to 25 u, under restraints that keep the channel whole, its back bonds free of anions, the anions apart and the film unpolarised. Then r²SCAN relaxed it for up to about eight steps at one k-point, with the channel's inner planes held, and lined up the two sides by the potentials at their atoms. The insulator's edges are medians over 6 cells of the glass alone, which PET-MAD quenched and r²SCAN relaxed. They are from PBE0 with 1/ε∞ of exact exchange, in one snapshot of PET-MAD's zero-point and 300 K vibrations. The channel's edges are HSE06's at r²SCAN's lattice, with the valence edge raised as spin–orbit coupling raises r²SCAN's. The code is our DFT code, but for the channel's lattice and spin–orbit shift and the glass's ε∞, which are VASP's.", "check_against_measurements": {"summary": "This method failed its check, against internal photoemission from one group on 12 channels and photoemission from seven groups on silicon. Between channels, a change in the insulator's conduction edge over the channel's valence edge was 0.68 eV off (root mean square), where 0.5 was allowed and predicting no change gives 0.70. A change of insulator was 0.69 eV off for electrons, against 0.64, and 0.87 for holes, against 0.92. Without silica, both were about twice as far off as predicting no change. Against internal photoemission, the conduction edges of insulators other than silica lay 0.5 eV too low on silicon, on average, and 0.5 eV too high on germanium. Barriers for holes were 0.7 eV too high on average, and Al₂O₃'s and HfO₂'s on silicon 0.9 to 2.3 eV too high. Nine of the alloy channels weren't compared, SiGe among them. The channel's gap, which the barrier for electrons subtracts, is unchecked, as are the density, the permittivity and the bonds.", "properties": {}}, "caveats": ["The potential feels no long-range field, and it sets where the ions near the interface end up, and so the interface's dipole. Melting eight pairs again in r²SCAN moved their mean barriers by up to 0.7 eV, and the standard errors leave that out.", "A stack has a gap if r²SCAN gives it over 0.3 eV at its one k-point. The others are averaged in, and the mean is unsound if they are the majority.", "By our own rule, a cell is partly crystallised if its cations' strongest Bragg peak is over half a perfect crystal's. Glassy ones have 0.15 to 0.4 of it, and some lie between.", "The hybrid's gaps of these glasses can miss those of real films by about 2 eV either way. Silica's is 9.9 eV against a measured 8.9 (Afanas'ev and Stesmans, 2000)."], "against_photoemission": "This very pair wasn't compared. In the check's Y₂O₃ on Si, the insulator's conduction edge over the channel's valence edge is 0.13 eV below the median of 2 series of measurements (whose values span 0.4 eV), and the barrier for holes is 0.14 eV below the median of 2 series of measurements (whose values span 0.8 eV). This design may miss by another amount.", "this_stack": {"electron_barrier_ev": 1.755, "hole_barrier_ev": 3.16, "r2scan_gap_at_one_k_point_ev": 1.135}, "mean_of_all_stacks": {"electron_barrier_ev": 1.788, "hole_barrier_ev": 3.127, "percent_with_a_gap": 100.0}, "partly_crystallised": false, "strongest_bragg_peak_of_the_cations": 0.28, "mean_atom_of_the_channel_faces": {"bonds_to_insulator_anions": 2.0, "bonds_to_insulator_cations": 0.0, "bonds_along_the_face": 0.0, "share_with_under_four_bonds": 0.0}, "largest_force_left_ev_angstrom": 0.098, "quench_ps": 13.8, "structure_from_learned_potential": {"lattice_angstrom": [[10.88, 0.0, 0.0], [0.0, 10.88, 0.0], [0.0, 0.0, 30.77]], "sites_fractional": [["Si", 0.9875, 0.9747, 0.4426], ["Si", 0.2681, 0.2769, 0.437], ["Si", 0.0075, 0.5228, 0.4433], ["Si", 0.228, 0.7177, 0.4475], ["Si", 0.5164, 0.0205, 0.4446], ["Si", 0.7401, 0.2115, 0.4458], ["Si", 0.4784, 0.4899, 0.4432], ["Si", 0.7693, 0.78, 0.4432], ["Si", 0.1167, 0.3807, 0.3975], ["Si", 0.3796, 0.1283, 0.3981], ["Si", 0.1306, 0.8669, 0.401], ["Si", 0.3721, 0.6258, 0.3977], ["Si", 0.632, 0.3731, 0.4048], ["Si", 0.8768, 0.1148, 0.3972], ["Si", 0.6241, 0.8811, 0.3986], ["Si", 0.8736, 0.6335, 0.3987], ["Si", 0.9981, 0.2482, 0.3542], ["Si", 0.2511, 0.9992, 0.3558], ["Si", 0.0018, 0.7519, 0.3539], ["Si", 0.2473, 0.5006, 0.3531], ["Si", 0.5061, 0.2548, 0.3551], ["Si", 0.7492, 0.9984, 0.3524], ["Si", 0.5002, 0.7519, 0.3547], ["Si", 0.7494, 0.5001, 0.3565], ["Si", 0.125, 0.125, 0.3094], ["Si", 0.375, 0.375, 0.3094], ["Si", 0.125, 0.625, 0.3094], ["Si", 0.375, 0.875, 0.3094], ["Si", 0.625, 0.125, 0.3094], ["Si", 0.875, 0.375, 0.3094], ["Si", 0.625, 0.625, 0.3094], ["Si", 0.875, 0.875, 0.3094], ["Si", 0.0, 0.0, 0.2652], ["Si", 0.25, 0.25, 0.2652], ["Si", 0.0, 0.5, 0.2652], ["Si", 0.25, 0.75, 0.2652], ["Si", 0.5, 0.0, 0.2652], ["Si", 0.75, 0.25, 0.2652], ["Si", 0.5, 0.5, 0.2652], ["Si", 0.75, 0.75, 0.2652], ["Si", 0.125, 0.375, 0.221], ["Si", 0.375, 0.125, 0.221], ["Si", 0.125, 0.875, 0.221], ["Si", 0.375, 0.625, 0.221], ["Si", 0.625, 0.375, 0.221], ["Si", 0.875, 0.125, 0.221], ["Si", 0.625, 0.875, 0.221], ["Si", 0.875, 0.625, 0.221], ["Si", 0.0, 0.25, 0.1768], ["Si", 0.25, 0.0, 0.1768], ["Si", 0.0, 0.75, 0.1768], ["Si", 0.25, 0.5, 0.1768], ["Si", 0.5, 0.25, 0.1768], ["Si", 0.75, 0.0, 0.1768], ["Si", 0.5, 0.75, 0.1768], ["Si", 0.75, 0.5, 0.1768], ["Si", 0.125, 0.125, 0.1326], ["Si", 0.375, 0.375, 0.1326], ["Si", 0.125, 0.625, 0.1326], ["Si", 0.375, 0.875, 0.1326], ["Si", 0.625, 0.125, 0.1326], ["Si", 0.875, 0.375, 0.1326], ["Si", 0.625, 0.625, 0.1326], ["Si", 0.875, 0.875, 0.1326], ["Si", 0.9962, 0.0038, 0.0874], ["Si", 0.2503, 0.2511, 0.0857], ["Si", 0.0064, 0.4968, 0.0866], ["Si", 0.2548, 0.7452, 0.0898], ["Si", 0.5012, 0.999, 0.0889], ["Si", 0.7534, 0.2482, 0.0876], ["Si", 0.508, 0.4923, 0.0882], ["Si", 0.7558, 0.7481, 0.0872], ["Si", 0.1332, 0.3771, 0.0373], ["Si", 0.3794, 0.124, 0.0434], ["Si", 0.1273, 0.875, 0.0487], ["Si", 0.3853, 0.6185, 0.046], ["Si", 0.6385, 0.3769, 0.042], ["Si", 0.8735, 0.1263, 0.0396], ["Si", 0.6341, 0.8805, 0.0448], ["Si", 0.8841, 0.6246, 0.0426], ["Si", 0.9832, 0.2677, 0.995], ["Si", 0.2757, 0.9661, 0.0052], ["Si", 0.0292, 0.7387, 0.002], ["Si", 0.2466, 0.5341, 0.9953], ["Si", 0.5212, 0.2366, 0.0015], ["Si", 0.7215, 0.0237, 0.9955], ["Si", 0.4983, 0.7613, 0.0053], ["Si", 0.7833, 0.4863, 0.9958], ["O", 0.8211, 0.0012, 0.5639], ["O", 0.9327, 0.4808, 0.485], ["Y", 0.355, 0.915, 0.8168], ["O", 0.8861, 0.3619, 0.8763], ["O", 0.7844, 0.5466, 0.6826], ["Zr", 0.9235, 0.1226, 0.5337], ["Y", 0.4304, 0.2239, 0.6266], ["O", 0.8456, 0.8627, 0.8663], ["O", 0.329, 0.2465, 0.5649], ["O", 0.5357, 0.8667, 0.7705], ["Y", 0.4513, 0.3985, 0.7265], ["O", 0.1794, 0.727, 0.8771], ["O", 0.0371, 0.9934, 0.8845], ["O", 0.0251, 0.21, 0.9482], ["Y", 0.7952, 0.7959, 0.5556], ["Zr", 0.7891, 0.5757, 0.7516], ["Y", 0.5681, 0.1807, 0.8214], ["Y", 0.914, 0.4429, 0.5532], ["O", 0.893, 0.3851, 0.9809], ["O", 0.2189, 0.2358, 0.4842], ["O", 0.1401, 0.625, 0.7654], ["O", 0.5213, 0.7388, 0.9534], ["O", 0.2472, 0.1394, 0.6445], ["O", 0.2396, 0.9685, 0.9535], ["O", 0.1071, 0.1958, 0.7808], ["O", 0.4971, 0.5588, 0.489], ["Y", 0.1833, 0.1183, 0.9116], ["O", 0.4317, 0.24, 0.8683], ["Zr", 0.1485, 0.5009, 0.7111], ["O", 0.7923, 0.7935, 0.6265], ["O", 0.2633, 0.3733, 0.7488], ["O", 0.0805, 0.3189, 0.6915], ["Zr", 0.1961, 0.7346, 0.5631], ["O", 0.9003, 0.1671, 0.67], ["Y", 0.3202, 0.7704, 0.9286], ["O", 0.2337, 0.444, 0.6461], ["O", 0.3676, 0.3861, 0.4551], ["O", 0.988, 0.806, 0.9571], ["O", 0.8705, 0.2559, 0.5754], ["O", 0.0639, 0.6632, 0.6875], ["O", 0.4505, 0.3037, 0.9624], ["Y", 0.2863, 0.4078, 0.528], ["O", 0.624, 0.1196, 0.4591], ["Zr", 0.8282, 0.0905, 0.7276], ["Y", 0.0568, 0.8075, 0.7413], ["Y", 0.0519, 0.4274, 0.9024], ["O", 0.9539, 0.613, 0.8908], ["O", 0.2281, 0.0866, 0.8439], ["O", 0.2423, 0.9104, 0.5708], ["O", 0.65, 0.7091, 0.8496], ["Zr", 0.0609, 0.0416, 0.8145], ["O", 0.6201, 0.1324, 0.9837], ["O", 0.1253, 0.6107, 0.4594], ["Zr", 0.3568, 0.5739, 0.6334], ["Zr", 0.66, 0.512, 0.6342], ["O", 0.2195, 0.3128, 0.897], ["O", 0.8799, 0.876, 0.4601], ["O", 0.142, 0.6445, 0.9853], ["Y", 0.7646, 0.5279, 0.8823], ["O", 0.4232, 0.8674, 0.8818], ["O", 0.66, 0.0193, 0.8596], ["O", 0.7145, 0.3327, 0.6497], ["O", 0.593, 0.8061, 0.5667], ["Y", 0.4633, 0.7218, 0.7271], ["Zr", 0.2148, 0.6113, 0.8233], ["Y", 0.2721, 0.29, 0.8205], ["Y", 0.2618, 0.9316, 0.6477], ["O", 0.559, 0.0775, 0.6164], ["O", 0.9629, 0.4444, 0.6302], ["O", 0.0121, 0.7062, 0.5699], ["O", 0.1519, 0.875, 0.8008], ["O", 0.5689, 0.4616, 0.8829], ["O", 0.7039, 0.0143, 0.6846], ["O", 0.106, 0.4435, 0.8319], ["Y", 0.4999, 0.7583, 0.5086], ["O", 0.5923, 0.5761, 0.7473], ["O", 0.4182, 0.0925, 0.7858], ["O", 0.3236, 0.5885, 0.5654], ["O", 0.4517, 0.9535, 0.4856], ["O", 0.3381, 0.5762, 0.7037], ["O", 0.2494, 0.7318, 0.6272], ["Y", 0.2394, 0.0808, 0.5301], ["O", 0.7534, 0.9646, 0.9485], ["O", 0.1106, 0.4099, 0.5561], ["O", 0.2776, 0.754, 0.4964], ["O", 0.3744, 0.8512, 0.999], ["Y", 0.934, 0.3397, 0.8039], ["O", 0.8257, 0.226, 0.4884], ["Y", 0.113, 0.2906, 0.6147], ["O", 0.429, 0.212, 0.7008], ["Y", 0.7264, 0.8778, 0.8026], ["O", 0.9057, 0.1424, 0.8296], ["O", 0.3044, 0.5279, 0.9459], ["O", 0.7651, 0.5633, 0.5845], ["Y", 0.8444, 0.0671, 0.8905], ["O", 0.5374, 0.659, 0.6523], ["O", 0.4408, 0.8909, 0.6816], ["Y", 0.7522, 0.1404, 0.6215], ["Zr", 0.8882, 0.3567, 0.6853], ["O", 0.937, 0.9743, 0.7616], ["O", 0.9517, 0.4721, 0.7387], ["O", 0.7365, 0.5496, 0.9526], ["Y", 0.6037, 0.8666, 0.6338], ["O", 0.7749, 0.4889, 0.808], ["O", 0.8435, 0.7433, 0.7623], ["O", 0.7033, 0.7449, 0.4891], ["O", 0.0448, 0.0312, 0.4876], ["Y", 0.9321, 0.649, 0.6365], ["Y", 0.5248, 0.0368, 0.7256], ["Y", 0.2098, 0.1789, 0.7159], ["O", 0.8249, 0.27, 0.7436], ["Y", 0.5264, 0.5544, 0.8202], ["O", 0.3429, 0.4903, 0.8477], ["Y", 0.6222, 0.8471, 0.9003], ["Zr", 0.4112, 0.3882, 0.9055], ["O", 0.5058, 0.3576, 0.7906], ["Zr", 0.9974, 0.7894, 0.8932], ["O", 0.1669, 0.9597, 0.7076], ["O", 0.0831, 0.1338, 0.5662], ["O", 0.3722, 0.6919, 0.7976], ["O", 0.684, 0.0699, 0.7699], ["O", 0.4879, 0.4275, 0.6307]]}, "structure_after_r2scan": {"lattice_angstrom": [[10.88, 0.0, 0.0], [0.0, 10.88, 0.0], [0.0, 0.0, 30.77]], "sites_fractional": [["Si", 0.9792, 0.9771, 0.4424], ["Si", 0.2662, 0.2739, 0.4367], ["Si", 0.0034, 0.5229, 0.4426], ["Si", 0.2227, 0.7166, 0.448], ["Si", 0.5182, 0.0182, 0.4418], ["Si", 0.7345, 0.2153, 0.4438], ["Si", 0.4722, 0.4877, 0.4434], ["Si", 0.764, 0.7802, 0.4422], ["Si", 0.1147, 0.3791, 0.398], ["Si", 0.3779, 0.1272, 0.3978], ["Si", 0.1263, 0.8684, 0.4023], ["Si", 0.3692, 0.6262, 0.3983], ["Si", 0.6274, 0.375, 0.4047], ["Si", 0.8737, 0.1185, 0.3969], ["Si", 0.6238, 0.8803, 0.3963], ["Si", 0.8715, 0.6346, 0.3985], ["Si", 0.9978, 0.2481, 0.3537], ["Si", 0.2494, 0.9979, 0.3557], ["Si", 0.0008, 0.7522, 0.3538], ["Si", 0.2457, 0.4998, 0.3533], ["Si", 0.5046, 0.2541, 0.3548], ["Si", 0.7501, 0.9988, 0.3516], ["Si", 0.4982, 0.7499, 0.3542], ["Si", 0.7484, 0.4998, 0.3562], ["Si", 0.125, 0.125, 0.3094], ["Si", 0.375, 0.375, 0.3094], ["Si", 0.125, 0.625, 0.3094], ["Si", 0.375, 0.875, 0.3094], ["Si", 0.625, 0.125, 0.3094], ["Si", 0.875, 0.375, 0.3094], ["Si", 0.625, 0.625, 0.3094], ["Si", 0.875, 0.875, 0.3094], ["Si", 0.0, 0.0, 0.2652], ["Si", 0.25, 0.25, 0.2652], ["Si", 0.0, 0.5, 0.2652], ["Si", 0.25, 0.75, 0.2652], ["Si", 0.5, 0.0, 0.2652], ["Si", 0.75, 0.25, 0.2652], ["Si", 0.5, 0.5, 0.2652], ["Si", 0.75, 0.75, 0.2652], ["Si", 0.125, 0.375, 0.221], ["Si", 0.375, 0.125, 0.221], ["Si", 0.125, 0.875, 0.221], ["Si", 0.375, 0.625, 0.221], ["Si", 0.625, 0.375, 0.221], ["Si", 0.875, 0.125, 0.221], ["Si", 0.625, 0.875, 0.221], ["Si", 0.875, 0.625, 0.221], ["Si", 0.0, 0.25, 0.1768], ["Si", 0.25, 0.0, 0.1768], ["Si", 0.0, 0.75, 0.1768], ["Si", 0.25, 0.5, 0.1768], ["Si", 0.5, 0.25, 0.1768], ["Si", 0.75, 0.0, 0.1768], ["Si", 0.5, 0.75, 0.1768], ["Si", 0.75, 0.5, 0.1768], ["Si", 0.125, 0.125, 0.1326], ["Si", 0.375, 0.375, 0.1326], ["Si", 0.125, 0.625, 0.1326], ["Si", 0.375, 0.875, 0.1326], ["Si", 0.625, 0.125, 0.1326], ["Si", 0.875, 0.375, 0.1326], ["Si", 0.625, 0.625, 0.1326], ["Si", 0.875, 0.875, 0.1326], ["Si", 0.9944, 0.0047, 0.0877], ["Si", 0.2486, 0.2519, 0.0861], ["Si", 0.0039, 0.4981, 0.0867], ["Si", 0.2529, 0.7465, 0.0898], ["Si", 0.4997, 0.9987, 0.0888], ["Si", 0.7515, 0.2486, 0.0873], ["Si", 0.506, 0.4935, 0.0883], ["Si", 0.7543, 0.7486, 0.0874], ["Si", 0.1283, 0.3767, 0.0376], ["Si", 0.3754, 0.1241, 0.0437], ["Si", 0.1226, 0.8748, 0.0487], ["Si", 0.3801, 0.6174, 0.046], ["Si", 0.6331, 0.3761, 0.0419], ["Si", 0.8693, 0.1235, 0.0392], ["Si", 0.6298, 0.8771, 0.0445], ["Si", 0.8798, 0.6244, 0.0423], ["Si", 0.9761, 0.2687, 0.9958], ["Si", 0.27, 0.9671, 0.0055], ["Si", 0.0251, 0.7382, 0.0019], ["Si", 0.2398, 0.5329, 0.9959], ["Si", 0.5163, 0.235, 0.0016], ["Si", 0.7146, 0.0208, 0.9957], ["Si", 0.4897, 0.7608, 0.005], ["Si", 0.7763, 0.4858, 0.9963], ["O", 0.7964, 0.9907, 0.5643], ["O", 0.9214, 0.4861, 0.4834], ["Y", 0.3354, 0.9085, 0.817], ["O", 0.8686, 0.3574, 0.8762], ["O", 0.764, 0.5368, 0.6823], ["Zr", 0.893, 0.1155, 0.5336], ["Y", 0.4082, 0.2188, 0.6269], ["O", 0.8297, 0.8568, 0.8655], ["O", 0.2906, 0.2521, 0.5689], ["O", 0.5162, 0.8615, 0.7703], ["Y", 0.4309, 0.3938, 0.7257], ["O", 0.1648, 0.7217, 0.8773], ["O", 0.0191, 0.9909, 0.8844], ["O", 0.0178, 0.2146, 0.9484], ["Y", 0.7802, 0.787, 0.556], ["Zr", 0.7687, 0.5674, 0.7511], ["Y", 0.5497, 0.1743, 0.8208], ["Y", 0.882, 0.4269, 0.5484], ["O", 0.8867, 0.3861, 0.9809], ["O", 0.2142, 0.2302, 0.4836], ["O", 0.1203, 0.6198, 0.7661], ["O", 0.5085, 0.735, 0.9529], ["O", 0.2258, 0.1344, 0.6451], ["O", 0.2303, 0.9692, 0.9539], ["O", 0.0888, 0.1904, 0.7809], ["O", 0.4932, 0.5568, 0.489], ["Y", 0.1687, 0.1148, 0.9114], ["O", 0.4155, 0.2326, 0.8683], ["Zr", 0.1278, 0.4961, 0.7119], ["O", 0.7734, 0.7804, 0.6271], ["O", 0.2432, 0.368, 0.7482], ["O", 0.0591, 0.3135, 0.6914], ["Zr", 0.1786, 0.7346, 0.5627], ["O", 0.8776, 0.1605, 0.6699], ["Y", 0.3059, 0.7672, 0.9294], ["O", 0.2075, 0.4457, 0.6469], ["O", 0.3619, 0.3842, 0.4559], ["O", 0.9805, 0.8031, 0.9568], ["O", 0.826, 0.2454, 0.5732], ["O", 0.0405, 0.6558, 0.6876], ["O", 0.4456, 0.2978, 0.9614], ["Y", 0.2562, 0.4069, 0.5271], ["O", 0.623, 0.119, 0.4579], ["Zr", 0.8078, 0.0839, 0.7276], ["Y", 0.0352, 0.801, 0.7414], ["Y", 0.0341, 0.4207, 0.9031], ["O", 0.9379, 0.6088, 0.891], ["O", 0.2105, 0.0807, 0.8437], ["O", 0.2189, 0.9121, 0.5715], ["O", 0.6328, 0.7027, 0.8491], ["Zr", 0.0423, 0.0366, 0.8145], ["O", 0.6156, 0.1313, 0.9839], ["O", 0.1239, 0.6055, 0.4605], ["Zr", 0.336, 0.5702, 0.6335], ["Zr", 0.6392, 0.504, 0.634], ["O", 0.2052, 0.3095, 0.8964], ["O", 0.8713, 0.879, 0.4593], ["O", 0.1397, 0.6472, 0.9846], ["Y", 0.7476, 0.5231, 0.8822], ["O", 0.4074, 0.8603, 0.8813], ["O", 0.6423, 0.012, 0.8588], ["O", 0.6895, 0.3246, 0.6504], ["O", 0.5779, 0.7975, 0.5667], ["Y", 0.4429, 0.7162, 0.7273], ["Zr", 0.1969, 0.6043, 0.8239], ["Y", 0.2579, 0.2844, 0.8201], ["Y", 0.2421, 0.9275, 0.6482], ["O", 0.5338, 0.07, 0.6169], ["O", 0.9372, 0.4306, 0.6284], ["O", 0.9957, 0.7083, 0.5708], ["O", 0.1305, 0.8699, 0.8011], ["O", 0.5529, 0.4556, 0.8823], ["O", 0.6836, 0.0052, 0.6849], ["O", 0.0881, 0.438, 0.8321], ["Y", 0.492, 0.7554, 0.5068], ["O", 0.5716, 0.5686, 0.747], ["O", 0.3982, 0.0872, 0.7856], ["O", 0.2966, 0.5803, 0.566], ["O", 0.4586, 0.9433, 0.4817], ["O", 0.3167, 0.5725, 0.7037], ["O", 0.2323, 0.7303, 0.6266], ["Y", 0.2043, 0.0837, 0.5327], ["O", 0.7402, 0.9608, 0.9479], ["O", 0.0794, 0.4021, 0.5538], ["O", 0.2688, 0.7554, 0.4973], ["O", 0.3686, 0.8533, 0.9987], ["Y", 0.9159, 0.3346, 0.8038], ["O", 0.8163, 0.2361, 0.4875], ["Y", 0.0963, 0.2916, 0.6146], ["O", 0.4081, 0.2065, 0.7004], ["Y", 0.7085, 0.8718, 0.8019], ["O", 0.8867, 0.1383, 0.829], ["O", 0.2957, 0.521, 0.9465], ["O", 0.746, 0.5526, 0.584], ["Y", 0.826, 0.0607, 0.8895], ["O", 0.5173, 0.6526, 0.6519], ["O", 0.4209, 0.8847, 0.6817], ["Y", 0.727, 0.133, 0.6222], ["Zr", 0.8672, 0.3488, 0.6851], ["O", 0.9149, 0.9669, 0.7624], ["O", 0.9317, 0.4651, 0.7389], ["O", 0.7262, 0.5461, 0.9527], ["Y", 0.5857, 0.8565, 0.6336], ["O", 0.7527, 0.4807, 0.8077], ["O", 0.8217, 0.7347, 0.7619], ["O", 0.6969, 0.7433, 0.4879], ["O", 0.0287, 0.0335, 0.4889], ["Y", 0.9147, 0.6363, 0.6347], ["Y", 0.5042, 0.0308, 0.7251], ["Y", 0.1889, 0.1742, 0.7159], ["O", 0.8046, 0.2631, 0.7436], ["Y", 0.5094, 0.5474, 0.8199], ["O", 0.3264, 0.4847, 0.8477], ["Y", 0.6065, 0.8417, 0.8998], ["Zr", 0.3953, 0.382, 0.9056], ["O", 0.4816, 0.3498, 0.7901], ["Zr", 0.9829, 0.7845, 0.8927], ["O", 0.1475, 0.9529, 0.7084], ["O", 0.0477, 0.134, 0.5681], ["O", 0.3527, 0.6858, 0.7972], ["O", 0.6632, 0.064, 0.7696], ["O", 0.4643, 0.4219, 0.632]]}, "definitions": "The barrier for holes is the channel's valence edge less the insulator's, and that for electrons is the insulator's conduction edge less the channel's. By our own rule, the glass's valence edge passes over one filled level for every 20 anions, which in oxides usually puts it 0.2 to 0.7 eV under the highest, and with nitrogen can put it further. Its conduction edge passes over up to as many empty levels that are spread over fewer than ten atoms.", "run_times": ["r²SCAN and HSE06 on the channel's crystal in our DFT code (8 atoms): 26 s on 16 vCPUs (Intel Xeon).", "melt, quench and vibrations of the glass with PET-MAD, 6 runs (98 atoms): 1,967 to 2,085 s each on 4 vCPUs (AMD EPYC).", "r²SCAN relaxation of the glass in our DFT code, 6 runs (98 atoms): 103 to 769 s each on 16 vCPUs (AMD EPYC, Intel Xeon).", "levels of the glass in our DFT code, once with HSE06 and twice with dielectric-dependent PBE0, 6 runs (98 atoms): 238 to 758 s each on 16 vCPUs (AMD EPYC, Intel Xeon).", "melt and quench of the insulator on the channel with PET-MAD, 10 runs (210 atoms): 757 to 1,905 s each on 16 vCPUs (AMD EPYC, Intel Xeon).", "r²SCAN relaxation of the stack in our DFT code, 10 runs (210 atoms): 91 to 333 s each on 16 vCPUs (AMD EPYC, Intel Xeon)."]}